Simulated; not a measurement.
{"formula": "Cs2ZnF4", "space_group": "I4/mmm", "property": "electric field gradients and quadrupole couplings", "method": {"name": "r²SCAN", "program": "dft", "known_error": "In our tests on 74 crystals, 83 quadrupole couplings of various elements lay typically 10% from the measured ones, and within 25% four times in five, though small ones can be far off."}, "notes": ["The gradients are for atoms at rest. Vzz is the tensor's principal value of largest size. A coupling is the size of eQVzz/h, for the isotope's tabulated quadrupole moment Q (Stone, IAEA, INDC(NDS)-0833, 2021). A site's number counts its element's sites in the structure's order.", "The remaining notes are on the crystal's structure and ground state.", "The gap of a halide in r²SCAN is typically 25 to 35% too narrow, by our tests."], "caution": "The crystal's structure or ground state is in some doubt; see the notes after the results.", "values": {"sites": {"Cs": {"Vzz_1e21_V_per_m2": 1.79, "asymmetry": 0.0, "isotope": "133Cs", "quadrupole_coupling_size_MHz": 0.148, "highest_NQR_line_MHz": 0.032}, "Zn": {"Vzz_1e21_V_per_m2": -5.64, "asymmetry": 0.0, "Vzz_axis": "along c (towards a neighbouring F)", "isotope": "67Zn", "quadrupole_coupling_size_MHz": 16.6, "highest_NQR_line_MHz": 4.99}, "F1": {"Vzz_1e21_V_per_m2": 8.57, "asymmetry": 0.06}, "F2": {"Vzz_1e21_V_per_m2": 6.85, "asymmetry": 0.0}}}, "structure": {"cell": {"a": 4.265, "c": 14.504}, "sites": [["Cs", "4e", 0, 0, 0.3526], ["Zn", "2a", 0, 0, 0], ["F", "4c", 0, 0.5, 0], ["F", "4e", 0, 0, 0.1359]], "relaxed_in": "r²SCAN", "starting_structure": "a calculated one, made by putting other elements into a structure from the Materials Project or the Crystallography Open Database and relaxing it with the learned potential PET-OMat"}, "ground_state": {"method": "r²SCAN", "program": "dft", "energy_above_hull_meV_per_atom": 0, "magnetic_order": "none"}, "notes_on_the_results": {"notes": ["The remaining notes are on the crystal's structure and ground state.", "Learned potentials relaxed some other structures of this formula and put them higher, and DFT didn't calculate them, so one may still be lower."]}, "run_times": {"this_property": ["r²SCAN single point with electric field gradients (7 atoms, 288 k-points): 12 s on 4 vCPUs (Intel Xeon)."]}}